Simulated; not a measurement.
{"formula": "BiCuSnS4", "space_group": "Imma", "property": "dielectric response", "method": {"name": "r²SCAN perturbation theory, at 0 K", "program": "dft", "known_error": "In our tests against measurements, in r²SCAN, electronic permittivities were typically 5% off (81 crystals)."}, "notes": ["HSE06, or a U, can also open a gap in a crystal that is really a metal, and an insulator's response then doesn't apply to it.", "The remaining notes are on the crystal's structure and ground state.", "The ground state's two gaps alone don't show whether spin–orbit coupling has inverted the bands.", "r²SCAN puts Cu's and Ag's filled d levels too high, so such a compound's gap is typically 0.6 to 1.1 eV too narrow, and can close."], "values": {"static_permittivity": null, "electronic_permittivity": null, "ionic_permittivity": null, "refractive_index": null, "principal_refractive_indices": null, "birefringence": null, "reflectance_below_the_gap": null, "electronic_polarisability_Å3_per_formula_unit": null, "static_permittivity_tensor": null, "electronic_permittivity_tensor": null, "born_charges_e": null, "infrared_active_frequencies_cm-1": null, "permittivity_that_each_adds": null, "other_optical_frequencies_cm-1": null, "highest_polar_longitudinal_frequency_cm-1": null}, "structure": {"cell": {"a": 7.62, "b": 7.738, "c": 10.723}, "sites": [["Bi", "4c", 0.25, 0.25, 0.25], ["Cu", "4e", 0, 0.25, 0.6331], ["Sn", "4a", 0, 0, 0], ["S", "8h", 0, 0.0107, 0.7598], ["S", "8i", 0.239, 0.25, 0.9893]], "relaxed_in": "r²SCAN", "starting_structure": "a calculated one from the Alexandria database"}, "ground_state": {"method": "r²SCAN", "program": "dft", "energy_above_hull_meV_per_atom": 57, "magnetic_order": "none"}, "notes_on_the_results": {"notes": ["No permittivity is given. In r²SCAN the crystal has no gap, so it screens a steady field completely.", "The crystal has no gap in r²SCAN, and a separate run found one of 0.33 eV in HSE06. Band gap in HSE06, with spin–orbit coupling: 0.29 eV, against 0.33 eV without it. With it the least direct gap is 0.98 eV."]}}